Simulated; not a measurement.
{"formula": "Ti2Rh", "space_group": "I4/mmm", "property": "core-level shift in X-ray photoemission", "of": {"line": "Ti 2p", "reference": "titanium, in space group 194"}, "method": {"name": "r²SCAN without spin–orbit coupling, with a core electron lifted to the Fermi level on one atom in a supercell of 27 atoms, and the valence electrons relaxed (ΔSCF). Our own script subtracts the reference crystal's result", "program": "VASP 6.6.1", "known_error": "In our tests on 43 lines of metals it missed the measured shifts by 0.3 eV on average, and Pd's and Pt's in intermetallics were about 0.6 too high."}, "notes": ["A positive shift is a higher binding energy than the reference's. The initial-state part is from the level's depth in the ground state, and the screening part is positive where the hole is screened less well than in the reference. Satellites, vibrations and surfaces are left out.", "The level's depth is from the crystal's own cell, and the screening part from two runs of the supercell with the same settings, with the hole and without. There the hole's atom is a species of its own, and the others may have softer PAW files.", "The reference was calculated at its measured structure."], "structure": {"cell": {"a": 3.049, "c": 9.808}, "sites": [["Ti", "4e", 0, 0, 0.3384], ["Rh", "2a", 0, 0, 0]], "relaxed_in": "r²SCAN", "starting_structure": "a calculated one from the Materials Project"}, "values": {"binding_energy_from_the_fermi_level_eV": 453.8, "binding_energy_shift_eV": 0.0, "initial_state_part_eV": -0.13, "screening_part_eV": 0.13, "counted_from": "the Fermi level", "reference_counted_from": "the Fermi level"}, "ground_state": {"method": "r²SCAN", "program": "our DFT code", "energy_above_hull_meV_per_atom": 0, "magnetic_order": "none"}, "run_times": {"this_property": ["VASP, r²SCAN ground state with its core levels, 2 runs: 37 s (2 atoms, 6,776 k-points) and 76 s (3 atoms, 4,608 k-points) on 16 vCPUs (AMD EPYC).", "VASP, r²SCAN ΔSCF core-level binding energy from a ground state and a core-hole run, 2 runs (4×4×4 k-mesh): 4.3 min (27 atoms) and 8.3 min (36 atoms) on 16 vCPUs (AMD EPYC).", "Together these used 3.9 vCPU-hours.", "Its runs, timed or not, include those on its reference."]}}